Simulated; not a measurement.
{"formula": "BaSnSi3O9", "space_group": "P-6c2", "property": "surface energy and band edges", "of": {"face": "(1 0 -1 1)", "terminations": ["O, with O at 0.29 Å and Si2O3 at 0.46 Å beneath it as cut", "Ba, with 3 O at 0.13 Å beneath it as cut"]}, "method": {"name": "r²SCAN on a slab", "program": "dft"}, "notes": ["The slab's two sides differ, so its energy and stress are their means, and any pair of numbers is in the order of the terminations.", "The slab is bare and stoichiometric. A learned potential (PET-OMat) chose its cut.", "The values leave out spin–orbit coupling.", "The remaining notes are on the crystal's structure and ground state.", "The gap in r²SCAN is typically 20 to 30% too narrow, by our tests."], "caution": "Some of these results are doubtful; see the notes after them.", "values": {"mean_surface_energy_J_per_m2": null, "ionisation_energy_eV": null, "electron_affinity_eV": null}, "structure": {"cell": {"a": 6.753, "c": 9.888}, "sites": [["Ba", "2a", 0, 0, 0], ["Sn", "2c", "1/3", "2/3", 0], ["Si", "6k", 0.4479, 0.0503, 0.25], ["O", "6k", 0.4173, 0.2774, 0.25], ["O", "12l", 0.0873, 0.41, 0.1144]], "relaxed_in": "r²SCAN", "starting_structure": "a measured one from the Crystallography Open Database", "slab": {"atoms": 112, "thickness_A": 20.1, "surface_cell": {"a": 6.75, "b": 11.97, "gamma": 73.6}}}, "ground_state": {"method": "r²SCAN", "program": "dft", "energy_above_hull_meV_per_atom": 0, "magnetic_order": "none"}, "notes_on_the_results": {"notes": ["As cut, the slab has an electric field inside, from a polar cut or from charge that passes between its sides, and it wasn't relaxed. Another termination of this face needn't have one. Such a field tilts a slab's levels, and makes its energy depend on its thickness. So its figures are unreliable, and none is given as a value.", "The cut breaks 5.2 Ba–O (2.77 Å), 3.9 Si–O (1.61 to 1.65 Å) and 2.6 Sn–O (2.04 Å) bonds per nm², besides 6.4 Ba–O (3.50 Å) contacts, for the two new faces together."], "on_the_method": {"known_error": "None applies, since it gives no value."}}, "run_times": {"this_property": ["The learned potential PET-OMat, first guess at the structure, which DFT may not use (28 atoms): 10 s on 4 vCPUs (AMD EPYC).", "The learned potential PET-OMat, screening and relaxations of candidate slabs, 7 runs: from 2.2 min (at most 128 atoms, 1 face) to 8.0 min (at most 128 atoms, 9 faces) on 16 vCPUs, summing to 34 min.", "r²SCAN single point, 22 runs: from 17 s (56 atoms, 18 k-points) to 12 min (168 atoms, 25 k-points, cell with vacuum) on 16 vCPUs (AMD EPYC), summing to 72 min.", "r²SCAN single point, 5 runs (28 atoms): from 23 s (32 k-points) to 46 s (42 k-points) on 4 vCPUs, summing to 3.0 min.", "r²SCAN relaxation in a fixed cell, 4 runs (cell with vacuum): from 94 s (112 atoms, 4 k-points, 8 steps) to 4.0 min (168 atoms, 6 k-points, 8 steps) on 16 vCPUs (AMD EPYC), summing to 11 min.", "r²SCAN single point with band energies (168 atoms, 9 k-points, bands at 12 k-points, cell with vacuum): 5.2 min on 16 vCPUs (AMD EPYC).", "r²SCAN single point with band energies, 2 runs (28 atoms, bands at 1 k-point): 17 s (18 k-points) and 19 s (3×3×3 k-mesh) on 4 vCPUs (AMD EPYC).", "HSE06 single point with band energies (28 atoms, 18 k-points, bands at 1 k-point): 24 s on 16 vCPUs (Intel Xeon).", "HSE06 single point (112 atoms, 4 k-points, cell with vacuum): 88 min on 32 vCPUs (AMD EPYC).", "Together these used 80 vCPU-hours.", "These runs were for 9 cuts of its faces together."]}}